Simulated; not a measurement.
{"conductor": "Cu (fcc)", "space_group": "Fm-3m (225)", "shape": "a free-standing wire along [111]", "atoms_in_the_bare_cut's_repeat": "Cu14", "nominal_diameter_nm_at_r²SCAN's_lattice": 0.57, "series": ["The wires of Cu (fcc) along [111]"], "about": "The ballistic conductance counts the channels that are open along the current, with the atoms at rest. It's the most that this perfect periodic structure could pass, with ideal contacts, and isn't a resistivity: a real line conducts far less once it's longer than a mean free path, and roughness can scatter its surface's states most.", "method": "Plane-wave PAW DFT in VASP, in r²SCAN, PBEsol and RPBE, at 450 eV, with the datasets Cu, about 11 Å of vacuum and no dipole correction. The structure is r²SCAN's, and in PBEsol and RPBE it's scaled evenly to that method's own bulk volume, without being relaxed again. The self-consistent run, which gives the work function, has a Gaussian smearing of 0.06 eV, and k-points that span 60 Å or more. In its fixed potential we took the bands and their slopes at 29 k-points in r²SCAN, on a mesh that is 3 times as fine near the Fermi level. Our own script then continued each level linearly across its cell of that mesh, found the chemical potential at 300 K, and averaged the number of open channels over the electrons' energies. The bulk's values are calculated likewise, along the same direction. The nominal diameter and cross-section are those of a cylinder that holds the conductor's atoms at the bulk's mean volume for an atom. The excess energy is at 0 K, over as much of the bulk crystal as its atoms make. 1 fΩ m² is 10⁻¹⁵ Ω m², and one quantum is 77.5 µS.", "structure_found_by": "Of the round cuts of about this diameter through the crystal, we took the one that breaks the fewest bonds for its girth, by a count of bonds and not by DFT. It keeps r²SCAN's bulk lattice along its axis, in the shortest repeat. PBEsol relaxed all its atoms, both as cut and from a shaken start with no symmetry. The shaken one ended no lower, to within 6 meV, so r²SCAN then relaxed the other. Longer repeats and other packings weren't searched, so it needn't be the lowest form, and a real wire might reconstruct or break up. r²SCAN's relaxation has 0.1 eV of smearing, and k-points that span 40 Å or more. With those it also tried a start with parallel moments and one with mixed signs. No moment of 0.1 μB stayed that lowers the cell by 3 meV, so the final runs start with no spin. r²SCAN was also searched again with its final run's settings, from parallel and mixed moments, and the lowest settled state is taken if it's over 3 meV lower, in that method alone and with no further relaxation.", "tests": "Our sums gave free electrons' exact conductance within 1% in one, two and three dimensions, but they can miscount at a node or a small gap, usually upwards, unless the mesh there is very fine. Several metals' bulk conductances are within about 1% of those that a second code, our DFT code, gave by another method, and CoSi's and CuAl2's within 3%. A finer mesh moved most tested bulks' by at most about 1%. In six wires, of Cu, Ru, Mo, NiAl, CoSi and NbAs, a cutoff of 600 eV, 5 Å more vacuum or denser k-points in the self-consistent run moved r²SCAN's conductance by at most 1.3%, its excess energy by 0.2% and its work function by 0.09 eV (2%). Two other settings matter more. ", "lab_check": "The conductance hasn't been checked against measurements. The work functions missed our check, on 24 clean faces of ten elements, in films of 1.5 nm or more, against Derry, Kern and Worth's recommended values (as arXiv:1902.07811 quotes them). On average r²SCAN's were 0.28 eV (5.9%) off, PBEsol's 0.20 eV (4.2%) and RPBE's 0.41 eV (8.7%), mostly too low, where our mark was 5%. Their changes between faces were 38 to 43% off, against a mark of 35%, though about 89% had the right sign.", "doubts": ["Some of these results are doubtful; see the notes after them."], "results": {"r²SCAN": {"ballistic_conductance_along": {"[111]": {"in_quanta_of_2e2_over_h": 2.42, "per_area_of_the_cross_section_per_fOhm_m2": 0.725, "the_bulk's_per_fOhm_m2": 1.12, "over_the_bulk's": 0.648, "quanta_with_the_chemical_potential_shifted_by_eV": {"-0.2": 3.83, "-0.1": 2.75, "+0.1": 2.1, "+0.2": 2.92}, "conductivity_over_the_bulk's_if_all_states_had_one_lifetime": 0.331}}, "density_of_states_at_the_chemical_potential_per_eV_and_atom_of_the_conductor": 0.429, "the_bulk's_density_of_states": 0.282, "work_function_eV": 4.21, "excess_energy_eV_per_atom": 1.013, "excess_energy_per_nominal_surface_J_m2": 2.04}, "PBEsol": {"lengths_scaled_by": 0.9966, "ballistic_conductance_along": {"[111]": {"in_quanta_of_2e2_over_h": 2.71, "per_area_of_the_cross_section_per_fOhm_m2": 0.819, "the_bulk's_per_fOhm_m2": 1.12, "over_the_bulk's": 0.729, "quanta_with_the_chemical_potential_shifted_by_eV": {"-0.2": 3.75, "-0.1": 3.1, "+0.1": 2.17, "+0.2": 2.96}, "conductivity_over_the_bulk's_if_all_states_had_one_lifetime": 0.376}}, "density_of_states_at_the_chemical_potential_per_eV_and_atom_of_the_conductor": 0.478, "the_bulk's_density_of_states": 0.295, "work_function_eV": 4.32, "excess_energy_eV_per_atom": 1.045, "excess_energy_per_nominal_surface_J_m2": 2.12}, "RPBE": {"lengths_scaled_by": 1.0272, "ballistic_conductance_along": {"[111]": {"in_quanta_of_2e2_over_h": 1.92, "per_area_of_the_cross_section_per_fOhm_m2": 0.546, "the_bulk's_per_fOhm_m2": 1.06, "over_the_bulk's": 0.512, "quanta_with_the_chemical_potential_shifted_by_eV": {"-0.2": 3.63, "-0.1": 3.18, "+0.1": 2.07, "+0.2": 3.37}, "conductivity_over_the_bulk's_if_all_states_had_one_lifetime": 0.241}}, "density_of_states_at_the_chemical_potential_per_eV_and_atom_of_the_conductor": 0.432, "the_bulk's_density_of_states": 0.309, "work_function_eV": 4.07, "excess_energy_eV_per_atom": 0.758, "excess_energy_per_nominal_surface_J_m2": 1.44}}, "agreement_on_the_conductance_per_area": {"[111]": {"range_across_methods_as_percent_of_their_mean": 39, "it_is": "below the bulk's in every method"}}, "inside_the_wire": {"about": "In r²SCAN. The shares of the conductance along [111] weigh each state by its projections on the atoms' spheres, which favour d orbitals.", "a_bond_joins_atoms_of_the_ideal_cut_within_A": 3.03, "percent_of_the_bulk's_bonds_lost": 43, "mean_change_in_a_bond's_length_percent": -2.6, "widest_distance_across_between_nuclei_A": 5.1, "percent_of_atoms_that_lost_a_bond": 100, "percent_of_the_conductance_on_those": 100}, "structure_in_r²SCAN": {"repeat_A": [[6.1932, 0.0, 0.0]], "currents'_directions": {"[111]": [1.0, 0.0, 0.0]}, "atoms_A": [["Cu", 4.23, 3.632, 7.826], ["Cu", 1.964, 4.518, 6.291], ["Cu", 0.0, 2.9, 6.38], ["Cu", 0.0, 5.25, 7.736], ["Cu", 4.071, 3.694, 5.309], ["Cu", 2.123, 2.37, 7.603], ["Cu", 4.07, 5.78, 6.513], ["Cu", 2.123, 4.456, 8.807], ["Cu", -0.141, 5.07, 5.335], ["Cu", 0.141, 3.08, 8.781], ["Cu", 2.09, 2.308, 5.24], ["Cu", 4.103, 1.616, 6.438], ["Cu", 2.09, 6.534, 7.678], ["Cu", 4.103, 5.843, 8.876]]}, "notes_on_the_results": {"doubts": ["In RPBE the conductance changes by over half within 0.1 eV of the chemical potential, so a small error in the levels would move it much."]}, "run_times": ["r²SCAN relaxation of a bulk crystal, in VASP (1 atoms): 18 s on 16 vCPUs (AMD EPYC).", "r²SCAN bands of a bulk crystal, in VASP (1 atoms): 175 s on 16 vCPUs (AMD EPYC).", "PBEsol relaxation of a bulk crystal, in VASP, 2 runs (1 atoms): 5 to 10 s each on 16 vCPUs (AMD EPYC).", "PBEsol bands of a bulk crystal, in VASP (1 atoms): 83 s on 16 vCPUs (AMD EPYC).", "RPBE relaxation of a bulk crystal, in VASP, 2 runs (1 atoms): 6 to 14 s each on 16 vCPUs (AMD EPYC).", "RPBE bands of a bulk crystal, in VASP (1 atoms): 78 s on 16 vCPUs (AMD EPYC).", "PBEsol relaxation of a wire, in VASP, 2 runs (14 atoms): 237 to 266 s each on 32 vCPUs (AMD EPYC).", "r²SCAN relaxation of a wire, in VASP (14 atoms): 178 s on 32 vCPUs (AMD EPYC).", "r²SCAN single point of a wire, in VASP, 4 runs (14 atoms): 219 to 440 s each on 32 vCPUs (AMD EPYC, Intel Xeon).", "r²SCAN bands of a wire, in VASP (14 atoms): 818 s on 32 vCPUs (Intel Xeon).", "r²SCAN single point of a bulk crystal, in VASP (1 atoms): 39 s on 16 vCPUs (AMD EPYC).", "PBEsol bands of a wire, in VASP (14 atoms): 306 s on 32 vCPUs (Intel Xeon).", "PBEsol single point of a bulk crystal, in VASP (1 atoms): 25 s on 16 vCPUs (AMD EPYC).", "RPBE bands of a wire, in VASP (14 atoms): 347 s on 32 vCPUs (Intel Xeon).", "RPBE single point of a bulk crystal, in VASP (1 atoms): 22 s on 16 vCPUs (AMD EPYC)."]}